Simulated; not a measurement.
{"formula": "CaAl2O4", "space_group": "P6_3", "property": "surface energy and band edges", "of": {"face": "(0 0 0 1)", "terminations": ["Ca2O3, with Ca at 0.52 Å beneath it as cut", "Al3O3, with 3 O at 0.17 Å beneath it as cut"]}, "method": {"name": "r²SCAN on a slab", "program": "dft"}, "notes": ["The cut breaks 9.1 Ca–O (2.33 to 2.50 Å) and 4.5 Al–O (1.75 Å) bonds per nm², for the two new faces together.", "The slab's two sides differ, so its energy and stress are their means, and any pair of numbers is in the order of the terminations.", "The slab is bare and stoichiometric. A learned potential (PET-OMat) chose its cut.", "The remaining notes are on the crystal's structure and ground state.", "A real form can lie above another if it is made at high pressure or temperature. DFT can also misrank two forms, as r²SCAN puts rutile above anatase, and hcp Co above bcc.", "The gap in r²SCAN is typically 20 to 30% too narrow, by our tests."], "caution": "Some of these results are doubtful; see the notes after them.", "structure": {"cell": {"a": 8.745, "c": 8.094}, "sites": [["Ca", "2a", 0, 0, 0], ["Ca", "2b", "1/3", "2/3", 0.0031], ["Ca", "2b", "1/3", "2/3", 0.5708], ["Al", "6c", 0.0207, 0.3392, 0.705], ["Al", "6c", 0.0278, 0.3419, 0.3118], ["O", "6c", 0.0984, 0.553, 0.787], ["O", "6c", 0.111, 0.2244, 0.8033], ["O", "6c", 0.1216, 0.3837, 0.5092], ["O", "6c", 0.2081, 0.7909, 0.1768]], "relaxed_in": "r²SCAN", "starting_structure": "a calculated one from the Materials Project", "slab": {"atoms": 126, "thickness_A": 24.3, "surface_cell": {"a": 8.74, "b": 8.74, "gamma": 120.0}}}, "values": {"mean_surface_energy_J_per_m2": null, "ionisation_energy_eV": null, "electron_affinity_eV": null}, "ground_state": {"method": "r²SCAN", "program": "dft", "energy_above_hull_meV_per_atom": 20, "magnetic_order": "none"}, "notes_on_the_results": {"notes": ["As cut, the slab has an electric field inside, from a polar cut or from charge that passes between its sides, and it wasn't relaxed. Another termination of this face needn't have one. Such a field tilts a slab's levels, and makes its energy depend on its thickness. So its figures are unreliable, and none is given as a value.", "The remaining notes are on the crystal's structure and ground state.", "The crystal lies 20 meV per atom above another structure of this formula, one from the Materials Project in space group P2_1/m."], "on_the_method": {"known_error": "None applies, since it gives no value."}}, "run_times": {"this_property": ["The learned potential PET-OMat, first guess at the structure, which DFT may not use (42 atoms): 9 s on 4 vCPUs (Intel Xeon).", "The learned potential PET-OMat, screening and relaxations of candidate slabs, 5 runs: from 2.5 min (at most 128 atoms, 1 face) to 14 min (at most 200 atoms, 5 faces) on 16 vCPUs, summing to 39 min.", "r²SCAN single point, 21 runs: from 28 s (126 atoms, 2 k-points, cell with vacuum) to 11 min (126 atoms, 35 k-points, cell with vacuum) on 16 vCPUs (AMD EPYC), summing to 58 min.", "r²SCAN single point, 4 runs (42 atoms): from 26 s (3×3×3 k-mesh) to 63 s (30 k-points) on 4 vCPUs (AMD EPYC), summing to 2.9 min.", "r²SCAN relaxation in a fixed cell, 6 runs (4 k-points, cell with vacuum): from 29 s (84 atoms, 5 steps) to 4.4 min (210 atoms, 9 steps) on 16 vCPUs (AMD EPYC), summing to 10 min.", "r²SCAN single point with band energies, 3 runs (cell with vacuum): from 2.5 min (126 atoms, 9 k-points, bands at 16 k-points) to 9.7 min (210 atoms, 6 k-points, bands at 17 k-points) on 16 vCPUs (AMD EPYC), summing to 18 min.", "r²SCAN single point with band energies (42 atoms, 3×3×3 k-mesh, bands at 1 k-point): 32 s on 4 vCPUs (AMD EPYC).", "HSE06 single point (42 atoms, 3×3×3 k-mesh): 38 s on 16 vCPUs (AMD EPYC).", "HSE06 single point (126 atoms, 2 k-points, cell with vacuum): 2.0 h on 16 vCPUs (AMD EPYC).", "Together these used 66 vCPU-hours.", "These runs were for 7 cuts of its faces together."]}}